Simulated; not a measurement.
{"formula": "RbNaAgSb", "space_group": "P2_1/m", "property": "spin–orbit splittings at the band edges", "method": {"name": "r²SCAN with spin–orbit coupling", "program": "dft", "known_error": "In our tests on 11 semiconductors with no atom heavier than tellurium, r²SCAN's split-off energies were typically 5% under the measured ones (in Carrier and Wei, arXiv:cond-mat/0403409), while its gaps are usually too narrow, and its spin splittings have had only one test against measurement (Sakano et al., arXiv:1205.3005)."}, "notes": ["The bands, and so the gap, were made self-consistent with spin–orbit coupling, with no atom moved.", "The crystal has an inversion, which with time reversal keeps every level twofold, so no band's spins are split.", "Coordinates of k are in the reciprocal axes of the conventional cell.", "The remaining notes are on the crystal's structure and ground state.", "Without spin–orbit coupling, a narrow gap in r²SCAN+rVV10 of a compound of Sb, Te, Hg or Tl can be too wide as well as too narrow."], "values": {"r²SCAN_gap_without_the_coupling_eV": 0.9, "r²SCAN_gap_with_the_coupling_eV": 0.82, "valence_top_at": "zone-boundary point k = (0, 0, 0.5)", "conduction_bottom_at": "Γ", "valence_spin_splitting_meV": 0, "valence_spin_splitting_coefficient_α_eV_Å": 0, "conduction_spin_splitting_meV": 0, "conduction_spin_splitting_coefficient_α_eV_Å": 0}, "structure": {"cell": {"a": 5.871, "b": 5.812, "c": 7.546, "beta": 105.87}, "sites": [["Rb", "2e", 0.4198, 0.25, 0.8144], ["Na", "2e", 0.7923, 0.25, 0.5055], ["Ag", "2a", 0, 0, 0], ["Sb", "2e", 0.2121, 0.25, 0.3005]], "relaxed_in": "r²SCAN+rVV10", "starting_structure": "a calculated one from the Open Quantum Materials Database"}, "ground_state": {"method": "r²SCAN+rVV10", "program": "dft", "energy_above_hull_meV_per_atom": 7, "magnetic_order": "none"}, "notes_on_the_results": {"notes": ["Without the coupling, neither edge is a threefold level that lies clear of the other bands, so no split-off energy is given."]}, "run_times": {"this_property": ["r²SCAN single point, 2 runs (8 atoms): 4 s (36 k-points) and 8 s (160 k-points) on 4 vCPUs (AMD EPYC).", "r²SCAN single point with band energies (8 atoms, 90 k-points, bands at 164 k-points): 13 s on 16 vCPUs (Intel Xeon).", "r²SCAN single point with band energies, 2 runs (8 atoms, 90 k-points): 6 s (bands at 10 k-points) and 9 s (bands at 44 k-points) on 4 vCPUs (AMD EPYC).", "r²SCAN+SOC single point with band energies (8 atoms, 60 k-points, with a search for the band edges over many further k-points): 27 s on 16 vCPUs (AMD EPYC).", "Together these used 12 vCPU-minutes."]}}